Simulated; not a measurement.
{"material": "amorphous SiO₂/largely crystalline HfO₂ with an oxide layer of U, at 10.9×10¹⁴ cations/cm²", "family": "thinner and thicker dipole layers between amorphous silica and largely crystalline hafnia", "design": {"dopant": "U", "codopant": null, "share": 50, "cations": 12}, "added_cations_1e14_per_cm2": {"U": 10.88}, "method": "Learned potentials made this structure. NEP89 quenched the two films, and PET-MAD relaxed them, and then, with every mass set to 25 u, melted the middle of the stack at 5000 K, held it at 3200 K for 4.5 ps, cooled it to 1400 K in 9 ps and then to 100 K, and relaxed it. r²SCAN at 500 eV (PAW, Γ point, dipole correction) then relaxed it for up to 12 steps, towards 0.12 eV/Å. Atoms tagged 0 stayed where the potentials put them, and those tagged 2 moved as one body. The undoped stacks' and crystalline oxides' values were calculated beforehand in the DFT code, with the same PAW files. A threshold shift is the vacuum step of a blank, which is the same stack with a layer of HfO₂, less this stack's. The blank's layer has as many cations as this one. What HSE06 adds to the blank is taken from a blank with eight. No cell was tested for whether bonds still join the silica to the hafnia.", "check_against_measurements": "At this dose the method failed its check. With La, Al and Y, mean shifts from the blank were 0.37 V off, where predicting no shift gives 0.29, though the three came out in the measured order. From the stack with no layer, which wasn't the check's zero, they were 0.20 V off. The measured values were interpolated or scaled from other doses, and the other elements and quantities are unchecked at this one. No measured shift was compared for U.", "limits": "There is no silicon channel, gate metal or fixed charge, and the layer was put at the interface by hand. The potentials have no explicit long-range electrostatics. PET-MAD's energies favour large dipoles more than r²SCAN's do, so it probably exaggerates differences between layers. The slab's free faces can set its gap. The melt's height is fixed by an assumed volume for each oxide, which the added thickness mostly repeats.", "note": "This is one small glass. Its step scatters from glass to glass by 0.6 to 1.2 V, depending on the layer, so only the mean of many is a prediction. A state's shares are as the DFT code divides it among the atoms, and another division would give other shares.", "zero_of_the_shifts": "The blank only adds HfO₂ to HfO₂, which should shift nothing, yet its vacuum step lies 0.41 ± 0.05 V from that of the stack with no layer, for an unknown cause. So the zero of these shifts is unsure by about that much, and those from the blank were mostly more negative than the measured ones. This layer's mean shift is negative from the blank and positive from the stack with no layer, so the calculation doesn't show which way it moves a threshold.", "threshold_shift_of_all_cells_V": {"mean": -0.301, "standard_error": 0.068, "cells": 117, "mean_from_the_stack_with_no_layer": 0.096}, "r2SCAN": {"vacuum_step_hafnia_less_silica_eV": -1.391, "slab_gap_eV": 1.812, "highest_filled_state_shares": {"O": 0.72, "Si": 0.01, "Hf": 0.0, "U": 0.28}, "lowest_empty_state_shares": {"O": 0.11, "Si": 0.0, "Hf": 0.0, "U": 0.89}, "threshold_shift_V": -0.353, "largest_force_left_eV_per_angstrom": 0.09, "dopants": {"U": {"effective_coordination_number": 3.86, "oxygen_bond_angstrom": 1.955, "share_of_its_oxygens_on_Si": 0.13, "share_of_its_oxygens_on_Hf": 0.33}}, "Si_O_Si_bridges": 45, "oxygens_on_one_Si": 6, "O_O_bonds": 0}, "structure_from_the_learned_potentials": {"cell_angstrom": [10.5, 10.5, 33.0], "elements": "O O O O Si O O Si Si Si O O Si O O O O Si Si O O O O O Si Si O Si O O O O O Si Si Si O Si Si Si Si O O O O O O Si O O O O O O O O O O Si Si Si O O Si O O Si O O O Si O O O O O Hf O O Hf O O O O Hf O O O O O O O Hf O Hf O Hf O O Hf O O Hf Hf Hf Hf O Hf Hf O O Hf O O Hf O O O O O O Hf Hf O Hf O O O O O Hf Hf Hf O O Hf O Hf O O Hf O O O O O O O O O O O O U O U U O U O U U O O O O O U O O O O O O O O O O O O U O U O U U O O O O U O", "tags": "101101000001100010010001011001010111111110001101100101011110111010010001211112222122122111112211122211121112211212122121211121121212222212211222111111111111111111111111111111111111111111111111", "positions_angstrom": [[2.232, 6.256, 10.652], [8.428, 9.501, 7.591], [1.427, 2.508, 9.626], [9.585, 3.287, 14.102], [6.46, 1.243, 6.114], [8.636, 10.382, 10.386], [7.334, 5.438, 5.831], [0.918, 10.482, 6.628], [5.293, 10.36, 8.359], [8.407, 6.592, 6.289], [3.147, 2.494, 6.197], [9.997, 5.923, 13.042], [8.0, 9.093, 11.111], [2.041, 4.934, 6.167], [6.105, 4.55, 8.081], [6.341, 0.931, 7.706], [5.185, 10.293, 9.97], [0.314, 2.493, 8.441], [7.405, 8.448, 8.286], [1.834, 10.441, 10.107], [0.814, 1.424, 7.351], [8.409, 8.034, 5.459], [5.873, 8.886, 7.897], [4.597, 5.646, 9.776], [0.693, 5.272, 7.035], [3.824, 0.99, 12.729], [5.252, 1.577, 12.244], [3.574, 0.929, 6.242], [9.287, 2.164, 8.834], [5.311, 3.076, 10.222], [3.861, 0.274, 7.718], [4.658, 7.814, 11.068], [2.281, 0.068, 5.73], [1.696, 9.084, 9.234], [10.357, 3.17, 15.563], [9.116, 6.547, 11.804], [9.085, 8.193, 11.907], [0.841, 6.562, 9.844], [8.973, 1.46, 10.342], [9.51, 4.937, 14.196], [5.124, 9.333, 11.306], [7.872, 6.982, 7.782], [10.147, 10.115, 5.68], [5.003, 0.852, 5.444], [0.605, 8.158, 9.974], [3.07, 8.167, 9.15], [0.218, 3.897, 7.7], [6.222, 2.641, 11.523], [1.157, 2.301, 15.709], [9.927, 5.966, 6.264], [1.153, 6.205, 8.263], [1.82, 4.776, 19.96], [7.592, 0.254, 5.454], [6.692, 7.848, 19.722], [3.555, 4.084, 8.208], [7.65, 2.144, 10.939], [6.356, 0.249, 16.026], [6.595, 3.678, 12.666], [1.424, 1.361, 10.79], [6.264, 4.364, 6.449], [3.662, 6.911, 10.144], [2.519, 1.612, 11.954], [5.565, 4.966, 15.437], [4.898, 4.13, 9.121], [10.351, 1.484, 11.252], [6.743, 2.852, 5.999], [3.355, 4.049, 6.582], [9.964, 5.984, 10.502], [0.94, 9.397, 7.832], [4.732, 4.597, 5.894], [8.635, 9.6, 5.981], [7.45, 8.241, 9.866], [4.43, 9.726, 25.74], [8.307, 9.712, 21.972], [0.319, 9.688, 21.678], [5.813, 8.012, 23.688], [9.527, 4.454, 22.091], [7.198, 0.98, 27.5], [1.901, 9.724, 25.534], [0.658, 2.727, 27.123], [7.198, 7.982, 27.512], [1.044, 2.586, 18.859], [7.198, 4.475, 27.506], [4.755, 4.48, 27.549], [10.417, 9.607, 19.285], [4.755, 7.974, 27.551], [4.434, 2.729, 25.735], [5.802, 4.436, 23.676], [8.307, 4.438, 23.862], [5.534, 9.735, 21.832], [8.337, 6.229, 21.994], [0.498, 0.934, 23.599], [5.903, 2.727, 27.129], [9.677, 9.726, 25.743], [4.362, 4.504, 22.211], [1.305, 10.108, 14.725], [6.953, 2.729, 23.42], [4.756, 0.979, 27.551], [7.15, 6.235, 25.551], [5.902, 9.726, 27.132], [3.047, 4.559, 23.879], [3.054, 7.977, 23.852], [9.555, 0.959, 22.136], [0.653, 6.227, 27.125], [1.59, 2.734, 23.41], [1.642, 9.723, 23.383], [8.289, 2.712, 21.894], [3.315, 7.977, 26.02], [5.898, 6.228, 27.132], [8.883, 6.851, 17.069], [0.249, 2.699, 21.804], [8.562, 7.978, 26.034], [2.842, 4.391, 17.317], [7.148, 9.728, 25.547], [6.924, 6.222, 23.441], [4.432, 6.229, 25.732], [10.011, 4.481, 27.553], [5.474, 6.231, 21.985], [1.952, 7.98, 27.498], [8.29, 0.989, 23.867], [9.678, 6.23, 25.739], [1.631, 6.242, 23.461], [6.93, 9.727, 23.433], [3.014, 0.969, 23.854], [3.318, 4.478, 26.017], [0.497, 7.993, 23.615], [5.744, 0.977, 23.619], [1.905, 2.729, 25.534], [4.28, 4.388, 20.097], [1.952, 4.474, 27.491], [4.381, 7.984, 22.218], [3.32, 0.977, 26.017], [8.566, 4.479, 26.032], [10.012, 0.978, 27.552], [9.681, 2.731, 25.739], [0.657, 9.724, 27.124], [9.576, 7.899, 19.994], [8.569, 0.978, 26.029], [1.952, 0.975, 27.488], [8.025, 8.774, 14.903], [9.513, 7.985, 22.15], [1.902, 6.233, 25.538], [10.009, 7.975, 27.556], [7.154, 2.733, 25.545], [5.539, 2.73, 21.851], [4.6, 5.523, 12.689], [3.679, 1.098, 14.322], [5.526, 7.714, 14.272], [2.861, 6.187, 14.845], [3.819, 1.438, 20.047], [3.922, 9.354, 16.308], [3.043, 9.748, 21.921], [7.86, 2.73, 18.813], [3.51, 3.153, 18.763], [6.183, 8.056, 17.105], [4.414, 8.611, 18.357], [5.979, 9.233, 15.214], [8.033, 5.321, 14.737], [1.902, 6.115, 16.323], [2.954, 6.264, 21.912], [2.381, 0.505, 15.948], [4.326, 1.014, 21.961], [0.216, 4.875, 15.374], [6.638, 9.406, 11.983], [9.373, 3.282, 16.833], [0.368, 7.741, 15.646], [9.309, 0.541, 15.778], [7.875, 7.402, 18.441], [5.227, 10.11, 18.859], [1.679, 8.432, 19.601], [9.649, 0.788, 20.002], [8.931, 9.323, 17.961], [6.937, 5.272, 18.039], [7.588, 6.093, 11.998], [3.023, 2.802, 22.037], [9.517, 4.556, 20.034], [0.88, 6.224, 17.895], [5.267, 3.035, 17.876], [8.304, 7.982, 23.891], [0.914, 10.008, 17.443], [6.939, 3.893, 16.785], [4.05, 7.734, 20.181], [9.827, 9.324, 15.84], [3.361, 7.05, 17.826], [9.691, 2.798, 19.042], [6.172, 5.517, 13.579], [0.41, 6.333, 21.711], [3.219, 1.396, 17.363], [6.974, 2.642, 15.546], [0.503, 4.521, 23.564], [1.828, 6.576, 19.952], [4.042, 9.908, 12.368]]}, "structure_after_r2SCAN": {"cell_angstrom": [10.5, 10.5, 33.0], "elements": "O O O O Si O O Si Si Si O O Si O O O O Si Si O O O O O Si Si O Si O O O O O Si Si Si O Si Si Si Si O O O O O O Si O O O O O O O O O O Si Si Si O O Si O O Si O O O Si O O O O O Hf O O Hf O O O O Hf O O O O O O O Hf O Hf O Hf O O Hf O O Hf Hf Hf Hf O Hf Hf O O Hf O O Hf O O O O O O Hf Hf O Hf O O O O O Hf Hf Hf O O Hf O Hf O O Hf O O O O O O O O O O O O U O U U O U O U U O O O O O U O O O O O O O O O O O O U O U O U U O O O O U O", "tags": "101101000001100010010001011001010111111110001101100101011110111010010001211112222122122111112211122211121112211212122121211121121212222212211222111111111111111111111111111111111111111111111111", "positions_angstrom": [[2.233, 6.262, 10.654], [8.428, 9.501, 7.591], [1.425, 2.519, 9.624], [9.528, 3.487, 14.108], [6.46, 1.243, 6.114], [8.543, 10.456, 10.379], [7.334, 5.438, 5.831], [0.918, 10.482, 6.628], [5.293, 10.36, 8.359], [8.407, 6.592, 6.289], [3.147, 2.494, 6.197], [9.976, 6.082, 13.055], [7.975, 9.144, 11.099], [2.041, 4.934, 6.167], [6.105, 4.55, 8.081], [6.341, 0.931, 7.706], [5.172, 10.305, 9.972], [0.314, 2.493, 8.441], [7.405, 8.448, 8.286], [1.859, 10.448, 10.098], [0.814, 1.424, 7.351], [8.409, 8.034, 5.459], [5.873, 8.886, 7.897], [4.602, 5.649, 9.786], [0.693, 5.272, 7.035], [3.848, 1.054, 12.709], [5.297, 1.605, 12.243], [3.574, 0.929, 6.242], [9.287, 2.164, 8.834], [5.321, 3.065, 10.205], [3.861, 0.274, 7.718], [4.64, 7.831, 11.086], [2.281, 0.068, 5.73], [1.708, 9.089, 9.226], [10.323, 3.362, 15.546], [9.123, 6.634, 11.772], [9.094, 8.277, 11.873], [0.848, 6.572, 9.838], [8.97, 1.509, 10.352], [9.447, 5.132, 14.214], [5.107, 9.353, 11.306], [7.872, 6.982, 7.782], [10.147, 10.115, 5.68], [5.003, 0.852, 5.444], [0.619, 8.168, 9.973], [3.079, 8.166, 9.145], [0.218, 3.897, 7.7], [6.234, 2.701, 11.521], [1.155, 2.53, 15.622], [9.927, 5.966, 6.264], [1.153, 6.205, 8.263], [1.818, 5.204, 19.965], [7.592, 0.254, 5.454], [6.452, 8.119, 19.526], [3.555, 4.084, 8.208], [7.703, 2.26, 10.999], [6.294, 0.42, 15.807], [6.49, 3.819, 12.62], [1.437, 1.364, 10.773], [6.264, 4.364, 6.449], [3.66, 6.912, 10.147], [2.546, 1.644, 11.921], [5.494, 5.082, 15.319], [4.898, 4.13, 9.121], [10.363, 1.461, 11.242], [6.743, 2.852, 5.999], [3.355, 4.049, 6.582], [9.969, 6.011, 10.505], [0.94, 9.397, 7.832], [4.732, 4.597, 5.894], [8.635, 9.6, 5.981], [7.442, 8.265, 9.869], [4.311, 10.242, 25.688], [8.183, 10.23, 21.918], [0.192, 10.196, 21.662], [5.692, 8.52, 23.643], [9.405, 4.974, 22.039], [7.08, 1.495, 27.447], [1.782, 10.24, 25.482], [0.54, 3.242, 27.07], [7.08, 8.498, 27.459], [1.012, 2.987, 18.843], [7.08, 4.991, 27.454], [4.637, 4.996, 27.496], [10.216, 10.035, 19.15], [4.636, 8.49, 27.499], [4.316, 3.244, 25.683], [5.686, 4.947, 23.598], [8.188, 4.951, 23.811], [5.423, 10.247, 21.794], [8.234, 6.735, 21.959], [0.394, 1.467, 23.541], [5.785, 3.242, 27.076], [9.558, 10.241, 25.69], [4.268, 5.004, 22.122], [1.266, 10.37, 14.681], [6.859, 3.243, 23.376], [4.638, 1.494, 27.499], [7.031, 6.751, 25.498], [5.784, 10.242, 27.08], [2.925, 5.032, 23.796], [2.931, 8.488, 23.789], [9.448, 1.453, 22.081], [0.535, 6.742, 27.072], [1.481, 3.266, 23.337], [1.498, 10.224, 23.345], [8.193, 3.234, 21.84], [3.197, 8.492, 25.967], [5.78, 6.743, 27.08], [8.842, 7.081, 17.05], [0.141, 3.206, 21.699], [8.444, 8.494, 25.981], [2.763, 4.692, 17.289], [7.03, 10.244, 25.494], [6.805, 6.733, 23.389], [4.314, 6.744, 25.68], [9.892, 4.996, 27.501], [5.364, 6.751, 21.919], [1.833, 8.495, 27.446], [8.185, 1.503, 23.804], [9.56, 6.746, 25.686], [1.525, 6.758, 23.405], [6.825, 10.226, 23.389], [2.911, 1.506, 23.798], [3.2, 4.993, 25.964], [0.375, 8.493, 23.585], [5.637, 1.477, 23.607], [1.787, 3.245, 25.482], [4.263, 4.787, 20.018], [1.833, 4.989, 27.439], [4.263, 8.496, 22.176], [3.202, 1.492, 25.965], [8.448, 4.994, 25.979], [9.893, 1.494, 27.499], [9.563, 3.246, 25.687], [0.538, 10.24, 27.071], [9.298, 8.425, 19.958], [8.45, 1.494, 25.976], [1.833, 1.49, 27.435], [7.977, 8.998, 14.766], [9.394, 8.503, 22.096], [1.784, 6.749, 25.486], [9.891, 8.49, 27.503], [7.035, 3.248, 25.492], [5.437, 3.197, 21.834], [4.484, 5.574, 12.69], [3.708, 1.209, 14.3], [5.443, 7.842, 14.17], [2.759, 6.499, 14.859], [3.861, 1.838, 19.979], [3.83, 9.604, 16.243], [2.923, 10.293, 21.898], [7.825, 3.231, 18.856], [3.407, 3.482, 18.762], [6.137, 8.344, 16.945], [4.449, 8.906, 18.266], [5.891, 9.43, 14.988], [7.958, 5.507, 14.73], [1.798, 6.429, 16.331], [2.869, 6.749, 21.87], [2.345, 0.758, 15.928], [4.212, 1.504, 21.987], [0.142, 5.078, 15.406], [6.615, 9.42, 11.993], [9.365, 3.421, 16.846], [0.34, 8.015, 15.625], [9.241, 0.822, 15.486], [7.782, 7.677, 18.357], [5.284, 10.427, 18.652], [1.41, 8.822, 19.536], [9.532, 1.248, 19.902], [8.813, 9.621, 17.774], [6.775, 5.634, 17.906], [7.591, 6.179, 11.95], [2.904, 3.276, 21.923], [9.445, 5.107, 19.974], [0.769, 6.502, 17.898], [5.134, 3.375, 17.827], [8.184, 8.503, 23.83], [0.765, 10.388, 17.334], [6.853, 4.174, 16.736], [3.807, 8.335, 20.157], [9.756, 9.616, 15.69], [3.239, 7.358, 17.883], [9.657, 3.285, 19.062], [6.102, 5.68, 13.475], [0.33, 6.885, 21.626], [3.131, 1.664, 17.374], [6.923, 2.824, 15.622], [0.385, 5.04, 23.48], [1.772, 7.004, 19.898], [4.064, 9.957, 12.398]]}, "run_times": ["melt and quench of 2 cells with the learned potential PET-MAD, 64 runs (192 atoms): 3,184 to 7,906 s each on 4 vCPUs (AMD EPYC, Intel Xeon).", "r²SCAN relaxation, 128 runs (192 atoms): 1,016 to 10,690 s each on 16 vCPUs (AMD EPYC, Intel Xeon).", "HSE06 single point, 4 runs (192 atoms): 844 to 1,442 s each on 16 vCPUs (AMD EPYC)."]}